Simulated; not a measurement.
{"formula": "La6Sb3AsS2", "space_group": "C2/m", "property": "relaxed structure and formation energy", "method": {"name": "r²SCAN+rVV10", "program": "dft"}, "notes": ["A learned potential took the relaxation's first steps, and DFT finished it. No distortion of lower symmetry was looked for, except any that an order of spins or orbitals brings, so the crystal may be unstable against one.", "The values with spin–orbit coupling rest on a further run, with no atom moved. All the others leave it out.", "The hull is built from a list of measured and predicted phases of these elements, in the same method. Most of those were relaxed by a learned potential and then loosely by DFT, which in a few left the potential's cell as it was.", "The states at the Fermi level are averaged over about 0.1 eV.", "A label such as La1 counts that element's sites, in the structure's order.", "Our list of phases has no other structure of this formula, so none was compared."], "structure": {"cell": {"a": 19.272, "b": 4.431, "c": 8.833, "beta": 103.16}, "sites": [["La", "4i", 0.1631, 0, 0.5916], ["La", "4i", 0.1703, 0, 0.0729], ["La", "4i", 0.496, 0, 0.2584], ["Sb", "2a", 0, 0, 0], ["Sb", "4i", 0.3331, 0, 0.6686], ["As", "2c", 0, 0, 0.5], ["S", "4i", 0.3323, 0, 0.1655]], "relaxed_in": "r²SCAN+rVV10", "before_relaxation": {"source": "a calculated one from the Alexandria database", "space_group": "C2/m", "cell": {"a": 19.342, "b": 4.438, "c": 8.868, "beta": 103.37}, "sites": [["La", "4i", 0.1632, 0, 0.5926], ["La", "4i", 0.1706, 0, 0.0726], ["La", "4i", 0.4956, 0, 0.2585], ["Sb", "2a", 0, 0, 0], ["Sb", "4i", 0.3333, 0, 0.6685], ["As", "2c", 0, 0, 0.5], ["S", "4i", 0.3322, 0, 0.1653]]}}, "values": {"formation_energy_eV_per_atom": -1.863, "energy_above_hull_meV_per_atom": 34, "cohesive_energy_eV_per_atom": 5.44, "band_gap_eV": 0.0, "states_at_fermi_level_per_eV_per_atom": 0.37, "unenhanced_sommerfeld_coefficient_mJ_per_K2_per_mol_of_atoms": 0.87, "density_g_per_cm3": 6.05, "volume_Å3_per_atom": 30.6, "magnetic_order": "none", "formation_energy_with_spin_orbit_eV_per_atom": -1.866, "band_gap_with_spin_orbit_eV": 0.0, "states_at_fermi_level_with_spin_orbit_per_eV_per_atom": 0.37, "dimensions_of_bonding": 3, "is_polar": false, "nearest_neighbours_Å": {"La–S": 3.04, "La–As": 3.06, "La–Sb": 3.19}, "neighbours": {"La1": "1 As at 3.06 Å, 2 S at 3.07 Å and 3 Sb (1 at 3.19 and 2 at 3.21 Å)", "La2": "3 S (1 at 3.04 and 2 at 3.05 Å) and 3 Sb (2 at 3.19 and 1 at 3.20 Å)", "La3": "2 As at 3.06 Å, 1 S at 3.07 Å and 3 Sb (2 at 3.19 and 1 at 3.21 Å)", "Sb1 and Sb2": "6 La at 3.19 to 3.21 Å [octahedron]", "As": "6 La at 3.06 Å [AsLa₆ octahedron]", "S": "6 La (1 at 3.04, 2 at 3.05 and 3 at 3.07 Å) [SLa₆ octahedron, angles 87 to 93°]"}, "lowest_mixture_of_other_formulas": [{"formula": "LaSb", "space_group": "Fm-3m", "share_of_atoms": 0.5, "formation_energy_eV_per_atom": -1.52, "structure_is_from": "the Materials Project"}, {"formula": "La3AsS2", "space_group": "Immm", "share_of_atoms": 0.5, "formation_energy_eV_per_atom": -2.275, "structure_is_from": "Alexandria"}], "energy_above_that_mixture_meV_per_atom": 34}, "notes_on_the_results": {"notes": ["Through its 1 As and 2 S, La1 shares edges with 3 La, and corners with 9 La (La–As/S–La 92 to 180°). Through its 3 S, La2 shares edges with 3 La, and corners with 9 La (La–S–La 92 to 180°). Through its 2 As and 1 S, La3 shares edges with 3 La, and corners with 9 La (La–S/As–La 92 to 180°). That count leaves out Sb.", "The formation energy is relative to double hcp La, rhombohedral Sb, grey As and orthorhombic S₈.", "No lower state came from starting with parallel spins."], "on_the_method": {"known_error": "On compounds with a large volume per atom in our tests, it missed measured formation enthalpies by 0.06 eV per atom and volumes by 1.7% on average. Its competing phases and elements may have used any of our builds. Put on one zero, their energies agreed within 0.13 meV per atom in nine of ten, but about one magnetic run in fifty ended in another state."}}, "run_times": {"relaxation_and_ground_state": ["The learned potential PET-MAD, first guess at the structure, which DFT may not use (12 atoms): 11 s on 4 vCPUs (AMD EPYC).", "r²SCAN+rVV10 single point (12 atoms, 24 k-points, spin-polarised): 24 s on 4 vCPUs (AMD EPYC).", "r²SCAN+rVV10 single point, 4 runs (12 atoms): from 8 s (96 k-points, light settings) to 18 s (288 k-points) on 16 vCPUs (AMD EPYC), summing to 52 s.", "r²SCAN+rVV10 relaxation (12 atoms, 120 k-points, 4 steps): 19 s on 16 vCPUs (AMD EPYC).", "r²SCAN+rVV10 single point with band energies (12 atoms, 144 k-points, bands at 204 k-points): 25 s on 16 vCPUs (AMD EPYC).", "r²SCAN+rVV10 single point with density of states (12 atoms, 64 k-points, 512-point k-mesh for the density of states): 23 s on 16 vCPUs (AMD EPYC).", "r²SCAN+rVV10+SOC single point with density of states (12 atoms, 64 k-points, 512-point k-mesh for the density of states): 83 s on 16 vCPUs (AMD EPYC).", "Together these used 56 vCPU-minutes."]}}